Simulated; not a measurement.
{"formula": "CsK4Hg3F12", "space_group": "Im-3", "property": "relaxed structure and formation energy", "method": {"name": "r²SCAN", "program": "dft", "known_error": "On oxides and halides in our tests, it missed measured formation enthalpies by 0.07 eV per atom and volumes by 1% on average. Its competing phases and elements may have used any of our builds. Put on one zero, their energies agreed within 0.13 meV per atom in nine of ten, but about one magnetic run in fifty ended in another state."}, "notes": ["A learned potential took the relaxation's first steps, and DFT finished it. No distortion of lower symmetry was looked for, except any that an order of spins or orbitals brings, so the crystal may be unstable against one.", "The values with spin–orbit coupling rest on a further run, with no atom moved and the spins started along c. All the others leave it out.", "The hull is built from a list of measured and predicted phases of these elements, in the same method. Most of those were relaxed by a learned potential and then loosely by DFT, which in a few left the potential's cell as it was.", "The states at the Fermi level are averaged over about 0.1 eV.", "The formation energy is relative to bcc Cs, bcc K, solid Hg and F₂ molecules.", "Our list of phases has no other structure of this formula, so none was compared.", "Without a U, r²SCAN can turn an insulating oxide or halide with moments into a metal.", "r²SCAN can give a metal moments that are too large, or that the real one lacks, and can choose the wrong order."], "caution": "Some of these results are doubtful; see the notes after them.", "values": {"formation_energy_eV_per_atom": -2.201, "energy_above_hull_meV_per_atom": 75, "cohesive_energy_eV_per_atom": 3.0, "band_gap_eV": 0.0, "states_at_fermi_level_per_eV_per_atom": 0.75, "unenhanced_sommerfeld_coefficient_mJ_per_K2_per_mol_of_atoms": 1.77, "density_g_per_cm3": 4.68, "volume_Å3_per_atom": 19.84, "magnetic_order": "ferromagnetic", "kind_of_order_is_decided_in_this_method": false, "net_moment_μB_per_formula_unit": 1.0, "formation_energy_with_spin_orbit_eV_per_atom": -2.2, "band_gap_with_spin_orbit_eV": 0.0, "states_at_fermi_level_with_spin_orbit_per_eV_per_atom": 0.75, "dimensions_of_bonding": 3, "is_polar": false, "nearest_neighbours_Å": {"Hg–F": 2.14, "K–F": 2.58, "Cs–F": 3.38}, "neighbours": {"Cs": "12 F at 3.38 Å [distorted CsF₁₂ icosahedron]", "K": "6 F at 2.58 Å [KF₆ octahedron, angles 87 to 93°]", "Hg": "4 F at 2.14 Å [HgF₄ square, angles 86 to 94°]", "F": "1 Hg at 2.14 Å, 2 K at 2.58 Å and 1 Cs at 3.38 Å"}, "lowest_mixture_of_other_formulas": [{"formula": "K2HgF4", "space_group": "Pbam", "share_of_atoms": 0.525, "formation_energy_eV_per_atom": -2.409, "structure_is_by_analogy": true}, {"formula": "Cs4KHg3F12", "space_group": "Im-3m", "share_of_atoms": 0.25, "formation_energy_eV_per_atom": -2.299, "structure_is_from": "Alexandria"}, {"formula": "KHgF4", "space_group": "I4/mcm", "share_of_atoms": 0.225, "formation_energy_eV_per_atom": -1.938, "structure_is_by_analogy": true}], "energy_above_that_mixture_meV_per_atom": 75}, "structure": {"cell": {"a": 9.258}, "sites": [["Cs", "2a", 0, 0, 0], ["K", "8c", 0.25, 0.25, 0.25], ["Hg", "6b", 0, 0.5, 0.5], ["F", "24g", 0, 0.1571, 0.3302]], "relaxed_in": "r²SCAN", "before_relaxation": {"source": "a calculated one from the Alexandria database", "space_group": "Im-3", "cell": {"a": 9.448}, "sites": [["Cs", "2a", 0, 0, 0], ["K", "8c", 0.25, 0.25, 0.25], ["Hg", "6b", 0, 0.5, 0.5], ["F", "24g", 0, 0.1557, 0.3294]]}}, "notes_on_the_results": {"notes": ["The magnetic order is undecided, since a rougher run with opposed spins, which are slight within the atomic spheres, ended near or below parallel spins and wasn't followed up.", "Its Fermi level lies less than 0.1 eV below a gap of about 2.8 eV, with 1 hole between them for every 20 atoms. A functional without exact exchange, or a high symmetry, can spread out a carrier that the real crystal traps."]}, "run_times": {"relaxation_and_ground_state": ["The learned potential PET-MAD, first guess at the structure, which DFT may not use (20 atoms): 10 s on 4 vCPUs (Intel Xeon).", "r²SCAN single point, 5 runs (20 atoms): from 8 s (3×3×3 k-mesh, spin-polarised) to 18 s (4×4×4 k-mesh, spin-polarised, light settings) on 4 vCPUs, summing to 62 s.", "r²SCAN single point, 4 runs (spin-polarised): from 6 s to 47 s (both of those: 40 atoms, 32 k-points, light settings) on 16 vCPUs, summing to 91 s.", "r²SCAN relaxation (20 atoms, 5×5×5 k-mesh, spin-polarised, 5 steps): 18 s on 16 vCPUs (Intel Xeon).", "r²SCAN single point with band energies, 2 runs (20 atoms, 6×6×6 k-mesh, spin-polarised): 14 s (bands at 4 k-points) and 18 s (bands at 35 k-points) on 16 vCPUs (Intel Xeon).", "r²SCAN single point with density of states (20 atoms, 4×4×4 k-mesh, 8×8×8 k-mesh for the density of states, spin-polarised): 9 s on 16 vCPUs (AMD EPYC).", "r²SCAN+SOC single point with density of states (20 atoms, 4×4×4 k-mesh, 8×8×8 k-mesh for the density of states): 66 s on 16 vCPUs (AMD EPYC).", "Together these used 62 vCPU-minutes."]}}